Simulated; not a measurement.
{"material": "amorphous Ge₂₅As₅Se₄₇Te₂₃", "family": "selector and phase-change alloys", "design": {"base": "Se", "second": "As", "second_percent": 5, "third": "Ge", "third_percent": 25, "fourth": "Te", "fourth_percent": 23}, "nominal_atomic_percent": {"As": 5.0, "Ge": 25.0, "Se": 47.0, "Te": 23.0}, "method": "One cell of this glass, which learned potentials quenched from the melt and DFT then relaxed. One cell's values scatter about the glass's. The melts were cooled under a load, which was chosen to bring six trial glasses near their measured densities. So fast a quench leaves more disorder than a real glass has, and the composition may really crystallise or unmix. VASP then calculated the cells in r²SCAN+rVV10 at one k-point, without spin. A cell counts as relaxed if no force is over 0.15 eV/Å. A learned potential proposes how the ions follow a strain or a field, and directions in which it slides are pinned. That can leave one cell's modulus a fifth too high. The moduli are Voigt's averages, an upper bound. Neighbours are counted within 0.4 Å of the sum of their covalent radii but not across four-membered rings, and their means are over the atoms. The mean bond length averages each kind of bond's median. The formation energy is from the elements' crystals and molecules, whose runs had their own cutoff and k-meshes, with no correction. The electrons' responses are plain r²SCAN's. The spectrum is of independent electrons on a finer mesh, with the empty bands raised by HSE06's shift. Tauc's line is fitted where α is 100,000 to 400,000 per cm. The index is at 1550 nm, from that spectrum alone. The index leaves out the defects' absorption, below the Tauc gap or under 0.25 eV in r²SCAN. A nearly gapless cell's index can be a fifth from the others'.", "check_against_measurements": {"summary": "Against measurements on chalcogenide films and glasses, this method's mean error, and its root-mean-square error in a change, were: density 3% low and 4% (32 cases, and 1 with no value); Young's modulus 14% low and 20% (32 cases); index 7% high and 11% (18 cases); dielectric constant κ 4% high and 24% (8 cases, and 2 with no value); Tauc gap 22% low and 29% (27 cases). Over amorphous materials of all sorts, they were 1% high and 2% for 50 bond lengths, and 1% high and 13% for 53 coordination numbers. Between like materials the Tauc gap did no better than predicting no change. There were too few cases to judge dielectric constant κ. No formation energy or thermal conductivity was compared.", "properties": {"density": {"bar": "met", "least_change_taken_as_resolved": "10%"}, "Young's modulus": {"bar": "missed, with an error in a change of 20%, against a bar of 13% and 44% for predicting no change", "least_change_taken_as_resolved": "22%"}, "refractive index": {"bar": "missed, with an error in a change of 11%, against a bar of 3.5% and 22% for predicting no change", "least_change_taken_as_resolved": "13%"}, "mean bond length": {"bar": "missed, with an error in a change of 2.7% among films, against a bar of 2% and 22% for predicting no change", "least_change_taken_as_resolved": "4%"}, "mean coordination number": {"bar": "missed, with an error in a change of 13% (15% among films), against a bar of 10% and 69% for predicting no change", "least_change_taken_as_resolved": "17%"}}, "failed": {"Tauc gap, between like materials": "an error in a change of 29%, against a bar of 9% and 24% for predicting no change"}}, "doubts": ["Its gap in r²SCAN is under 0.25 eV on the spectrum's finer mesh, and defect levels often inflate such a cell's ε∞, which here is 9.5."], "atoms_in_the_cell": {"As": 4, "Ge": 25, "Se": 47, "Te": 23}, "density_g_per_cm3": 4.739, "youngs_modulus_gpa": 18.879, "mean_coordination": 2.545, "mean_bond_length_angstrom": 2.475, "formation_energy_ev_per_atom": -0.096, "static_dielectric_constant": 15.04, "refractive_index": 3.199, "tauc_gap_ev": 0.991, "bulk_modulus_gpa": 14.987, "shear_modulus_gpa": 7.317, "electronic_dielectric_constant": 9.502, "hse06_gap_between_levels_at_gamma_ev": 0.626, "failures": [], "structure_from_the_learned_potential": {"cubic_cell_side_angstrom": 14.515, "positions_angstrom": {"As": [[1.851, 8.436, 8.265], [3.196, 3.383, 9.341], [8.437, 11.463, 7.322], [5.185, 9.821, 11.26]], "Ge": [[11.721, 13.087, 4.964], [12.952, 10.939, 6.606], [3.501, 6.138, 1.073], [2.96, 13.244, 0.051], [10.377, 4.399, 10.275], [11.695, 6.807, 11.821], [0.263, 7.104, 9.667], [2.942, 6.92, 12.188], [6.959, 13.52, 7.684], [11.239, 9.437, 14.261], [3.855, 5.852, 4.807], [6.485, 2.52, 8.807], [1.222, 3.141, 1.87], [2.759, 13.496, 3.444], [4.824, 0.064, 2.466], [8.779, 5.027, 7.104], [7.763, 12.369, 10.553], [10.394, 12.708, 8.209], [2.798, 2.476, 3.817], [12.878, 6.899, 6.614], [3.397, 10.482, 12.911], [8.263, 10.308, 13.309], [3.94, 11.835, 6.356], [5.024, 8.481, 5.592], [6.148, 7.614, 2.256]], "Se": [[9.809, 13.536, 10.354], [2.916, 8.006, 4.556], [9.215, 7.299, 6.438], [14.158, 5.492, 8.009], [3.554, 1.785, 11.108], [8.044, 1.163, 7.623], [14.02, 12.695, 5.387], [6.693, 8.611, 12.728], [4.301, 7.735, 10.41], [5.068, 10.016, 7.375], [4.181, 8.397, 1.176], [7.208, 12.381, 12.842], [4.188, 5.297, 13.482], [1.793, 8.702, 13.252], [1.064, 2.59, 8.555], [7.688, 4.269, 5.118], [5.186, 5.338, 2.791], [12.512, 4.609, 11.36], [10.308, 13.989, 13.8], [4.479, 2.28, 7.627], [7.24, 4.812, 8.913], [5.172, 2.111, 3.598], [4.368, 11.351, 0.432], [13.199, 10.697, 0.166], [9.281, 2.359, 10.875], [5.39, 6.331, 6.541], [1.22, 13.206, 1.669], [1.24, 5.58, 11.244], [11.014, 7.857, 7.792], [11.956, 8.269, 3.029], [3.107, 11.272, 4.206], [5.763, 13.313, 9.691], [10.366, 10.102, 12.147], [8.109, 10.312, 9.388], [2.253, 4.242, 5.333], [10.759, 3.985, 7.919], [4.229, 0.718, 0.246], [11.769, 7.111, 14.208], [12.616, 5.779, 4.542], [9.486, 6.495, 10.957], [12.366, 11.503, 8.822], [5.394, 13.643, 5.897], [6.732, 9.043, 4.05], [10.92, 14.505, 6.724], [11.011, 10.817, 5.26], [2.098, 12.478, 7.752], [13.015, 8.415, 10.608]], "Te": [[6.86, 13.01, 2.032], [7.798, 4.348, 0.47], [1.861, 10.69, 9.571], [0.551, 0.506, 10.002], [9.199, 10.21, 1.251], [0.082, 8.914, 6.201], [12.594, 1.142, 10.715], [1.05, 5.775, 1.759], [8.355, 13.339, 4.282], [13.992, 9.492, 2.337], [12.792, 14.121, 0.03], [10.696, 13.905, 2.743], [9.063, 2.374, 4.102], [1.749, 0.564, 5.222], [13.211, 3.281, 5.337], [8.338, 7.047, 0.963], [13.376, 2.349, 2.776], [9.553, 1.91, 13.455], [2.039, 12.634, 12.268], [1.259, 2.173, 13.909], [10.091, 3.631, 1.882], [6.037, 2.368, 11.395], [12.976, 2.248, 13.606]]}}, "structure_relaxed_by_dft": {"cubic_cell_side_angstrom": 14.534, "positions_angstrom": {"As": [[1.885, 8.397, 8.34], [3.065, 3.272, 9.192], [8.51, 11.476, 7.319], [5.171, 9.856, 11.309]], "Ge": [[11.725, 12.989, 4.902], [12.988, 10.905, 6.64], [3.498, 6.278, 1.169], [2.964, 13.353, 14.492], [10.398, 4.297, 10.33], [11.798, 6.666, 11.824], [0.292, 7.096, 9.768], [2.92, 6.95, 12.299], [7.016, 13.578, 7.661], [11.315, 9.327, 14.22], [3.939, 5.94, 4.898], [6.468, 2.533, 8.808], [1.156, 3.306, 1.964], [2.753, 13.619, 3.396], [4.784, 0.231, 2.434], [8.799, 4.998, 7.201], [7.814, 12.357, 10.526], [10.458, 12.695, 8.206], [2.677, 2.607, 3.916], [12.901, 6.798, 6.788], [3.355, 10.521, 12.934], [8.298, 10.294, 13.396], [3.988, 11.947, 6.25], [5.159, 8.599, 5.553], [6.241, 7.632, 2.257]], "Se": [[9.858, 13.572, 10.31], [3.024, 8.102, 4.61], [9.27, 7.248, 6.483], [14.218, 5.423, 8.176], [3.379, 1.648, 10.936], [8.114, 1.19, 7.69], [14.036, 12.614, 5.327], [6.67, 8.623, 12.781], [4.236, 7.785, 10.477], [5.138, 10.156, 7.313], [4.257, 8.51, 1.263], [7.211, 12.344, 12.812], [4.171, 5.35, 13.614], [1.788, 8.731, 13.369], [1.068, 2.273, 8.202], [7.683, 4.198, 5.245], [5.225, 5.408, 2.813], [12.538, 4.429, 11.364], [10.374, 13.983, 13.693], [4.531, 2.316, 7.519], [7.254, 4.805, 9.018], [5.052, 2.285, 3.58], [4.362, 11.471, 0.359], [13.241, 10.616, 0.193], [9.115, 2.408, 11.096], [5.551, 6.47, 6.565], [1.225, 13.367, 1.596], [1.254, 5.571, 11.346], [11.036, 7.836, 7.886], [11.617, 8.182, 2.856], [3.223, 11.382, 4.067], [5.792, 13.321, 9.654], [10.383, 10.101, 12.174], [8.09, 10.282, 9.362], [2.234, 4.423, 5.448], [10.737, 3.859, 7.956], [4.315, 0.77, 0.135], [11.852, 7.005, 14.194], [12.572, 5.633, 4.752], [9.568, 6.436, 10.989], [12.432, 11.501, 8.844], [5.497, 13.725, 5.813], [6.896, 9.104, 4.007], [10.963, 14.439, 6.653], [11.017, 10.726, 5.327], [2.082, 12.492, 7.635], [13.06, 8.39, 10.658]], "Te": [[7.031, 13.675, 1.816], [7.728, 4.186, 0.574], [1.947, 10.74, 9.499], [0.324, 0.419, 9.828], [9.364, 9.964, 1.322], [0.069, 8.849, 6.283], [12.322, 1.205, 10.165], [1.071, 5.972, 1.948], [8.35, 13.208, 4.185], [13.761, 9.394, 2.454], [12.821, 14.019, 0.002], [10.746, 13.769, 2.662], [9.141, 2.359, 4.239], [1.762, 0.575, 5.302], [13.473, 3.253, 5.436], [8.334, 6.933, 0.85], [13.258, 2.596, 2.722], [9.575, 1.896, 13.585], [1.926, 12.637, 12.249], [1.234, 2.398, 14.014], [10.069, 3.745, 2.084], [5.801, 2.443, 11.341], [13.038, 2.228, 13.939]]}}, "run_times": ["melt and quench on a learned NEP in LAMMPS, and an anneal on PET-MAD-S 1.6, 6 runs (99 to 101 atoms): 817 to 924 s each on 4 vCPUs (AMD EPYC).", "r²SCAN+rVV10 relaxation in VASP, 6 runs (99 to 101 atoms): 626 to 1,415 s each on 16 vCPUs (AMD EPYC, Intel Xeon).", "r²SCAN response to a field in VASP, 4 runs (99 to 101 atoms): 1,009 to 3,460 s each on 16 vCPUs (AMD EPYC, Intel Xeon).", "r²SCAN+rVV10 force constants in VASP, 4 runs (99 to 101 atoms): 547 to 832 s each on 16 vCPUs (AMD EPYC, Intel Xeon).", "r²SCAN+rVV10 elastic constants in VASP, 6 runs (99 to 101 atoms): 706 to 1,048 s each on 16 vCPUs (AMD EPYC, Intel Xeon).", "HSE06 levels in VASP, 4 runs (99 to 101 atoms): 148 to 216 s each on 16 vCPUs (AMD EPYC, Intel Xeon).", "r²SCAN optical spectrum in VASP, 4 runs (99 to 101 atoms): 514 to 661 s each on 16 vCPUs (AMD EPYC)."]}